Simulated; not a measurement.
{"formula": "Sr2Rh6P5", "space_group": "I4/mmm", "property": "optical response and colour of a metal", "method": {"name": "r²SCAN", "program": "dft", "known_error": "In our tests on 21 metals, its reflectance near 633 nm missed the measured one by 4 percentage points in the median, but by 19 to 28 in copper, TiN and AuAl₂, and in an earlier test by 38 in VN."}, "notes": ["The spectrum is that of independent particles, without local fields or spin–orbit coupling. The free electrons' damping isn't calculated, but taken as 0.1 eV. The transitions between bands are smeared by 0.1 eV, and their lifetimes, which would smooth peaks and dips, are left out.", "A reflectance is a flat surface's at normal incidence, and the colour is that of its mirror reflection in daylight. They and ε are means over polarisations. The film is free-standing and has that mean ε, and the sunlight is AM1.5G. The sphere is far smaller than the wavelength, and a value for a range is a mean over photon energy.", "The lowest plasmon is taken as the first energy at which ε₁ rises through zero with an ε₂ under 2, or under 5 if that zero is sharp. The strongest peak of energy loss can lie far higher. Over 8 eV ε₁ often grazes zero, so the plasmon can be many eV wide, and another zero could have counted. Its energy hasn't been tested against measurement."], "values": {"unscreened_plasma_energy_of_free_electrons_eV": 3.66, "least_unscreened_plasma_energy_over_polarisations_eV": 2.72, "polarisation_of_plasmon_and_onset": "across c", "lowest_plasmon_eV": 17.93, "interband_onset_eV": null, "reflectance_percent": {"450 nm": 43, "550 nm": 47, "633 nm": 47, "650 nm": 48}, "permittivity_at_633_nm": {"ε1": 0.82, "ε2": 14}, "interband_ε2": {"0.5 eV": 52, "0.75 eV": 22, "1 eV": 20, "1.25 eV": 21, "1.5 eV": 23, "2 eV": 14, "3 eV": 9.7, "5 eV": 7.8}, "colour_CIELAB": {"L*": 74, "a*": -1, "b*": 4, "C*": 4}, "sunlight_absorbed_by_an_opaque_piece_percent": 48, "daylight_through_a_10_nm_film_percent": 32, "width_of_hyperbolic_range_eV": 0.0, "absorption_of_a_small_sphere_in_water_um2_per_um3": {"400 to 700 nm": 20, "700 to 1350 nm": 6.7}, "mean_interband_ε2_from_800_to_2500_nm": 25}, "structure": {"cell": {"a": 3.92, "c": 29.413}, "sites": [["Sr", "4e", 0, 0, 0.1466], ["Rh", "4d", 0, 0.5, 0.25], ["Rh", "8g", 0, 0.5, 0.048], ["P", "2a", 0, 0, 0], ["P", "4e", 0, 0, 0.2936], ["P", "4e", 0, 0, 0.4098]], "relaxed_in": "r²SCAN", "starting_structure": "a calculated one, made by putting other elements into a structure from the Materials Project or the Crystallography Open Database and relaxing it with the learned potential PET-OMat"}, "ground_state": {"method": "r²SCAN", "program": "dft", "energy_above_hull_meV_per_atom": 33, "magnetic_order": "none"}, "notes_on_the_results": {"notes": ["The free electrons' plasma energy is 3.66 eV (4.0 across c and 2.7 along c). The plasmon is given for light polarised across c, where the crystal conducts best. That polarisation's ε₁ first rises through zero at 0.90 eV, but with an ε₂ of 24 that is too damped to count as a plasmon. The lowest zero that is sharp, or has little loss, is the plasmon at 17.93 eV.", "For light polarised across c, the ε₂ of the transitions between bands is already over 1 at 0.3 eV, the lowest energy that is looked at, so no onset is given. A clear window, in which it stays under 1 just above the plasmon, is looked for only where the plasmon lies under 5 eV.", "At 633 nm, by axis, ε is 2.3 + 15i across c and −2.2 + 12i along c. Depending on the polarisation, it reflects 46% across c and 49% along c, a contrast of 3 points.", "The absorption of a small sphere of it in water has no strong, clear peak between 0.5 and 5 eV, but rises to 49 μm² per μm³ by 5 eV. The sphere's plasmon needs ε₁ near −3.5 and a small ε₂.", "From 4.66 eV to 7.30 eV, ε₁ is negative for one polarisation and positive for another, and that is the widest of several such stretches. But to count as hyperbolic it has to be larger in size than ε₂ in both, and no such range is 0.05 eV wide. Within that stretch it comes nearest at 5.20 eV, where ε is −1.6 + 6.7i across c and 6.7 + 10i along c."]}, "run_times": {"this_property": ["r²SCAN single point with independent-particle optics (13 atoms, 256 k-points, 128-point k-mesh for the optics, 183 bands, k·p interpolation between the k-points): 2.0 min on 4 vCPUs (AMD EPYC)."]}}